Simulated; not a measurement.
{"title": "Selective deposition: MoO₂Cl₂ [dichlorodioxomolybdenum] on a layer of the inhibitor Hacac [acetylacetone (enol)] on amorphous Si₃N₄ with 4.3 NH₂ and 4.3 NH per nm²", "layer": {"each_molecule_binds_by": "Hacac + NH₂* → C₅H₇O₂* + NH₃", "molecules_in_the_full_cell": 4, "molecules_per_nm2": 3.4, "note": "The layer is taken as given here, whether or not it would form and last at a process's temperature."}, "notation": "A star marks what is bound to the surface, and an inhibitor's group is written as its formula in square brackets.", "series": [{"series": "Selective deposition: MoO₂Cl₂ [dichlorodioxomolybdenum] on a layer of Hacac [acetylacetone (enol)] on each surface", "what_changes": "the surface"}, {"series": "Selective deposition: each precursor on a layer of Hacac [acetylacetone (enol)] on amorphous Si₃N₄ with 4.3 NH₂ and 4.3 NH per nm²", "what_changes": "the precursor"}, {"series": "Selective deposition: MoO₂Cl₂ [dichlorodioxomolybdenum] on a layer of each inhibitor on amorphous Si₃N₄ with 4.3 NH₂ and 4.3 NH per nm²", "what_changes": "the inhibitor"}], "method": {"slab": "The slab was cut from a glass that learned NEP potentials quenched from the melt, and that r²SCAN+rVV10 relaxed to zero stress. Its lower part is held, and the cut bonds there are capped with H. The learned PET-MAD-S 1.6 annealed both the glass and the slab's top, and r²SCAN+rVV10 then chose among several forms. Learned potentials proposed the layer's packing. For this record DFT relaxed all but the 39 held atoms of the slab's 149 (Si₃₁C₂₀H₄₈N₄₂O₈), in a periodic cell of 10.73 by 10.87 Å at 87° (1.16 nm²) that is 27.5 Å high. Those atoms and that height are the full layer's.", "dft": "Plane-wave PAW DFT, with a cutoff of 540 eV (around which the plane waves fade out), the Γ point alone, Gaussian smearing of 0.01 eV and a dipole correction. Each gas is one molecule in a box, at the same cutoff. Structures were converged on r²SCAN+rVV10's own forces, to 0.05 eV/Å, or at worst 0.1, unless a doubt says otherwise, by our optimiser, in which a learned potential only chooses the next point. Each energy is then a single point with a search for lower electronic states, magnetic ones included. The values in HSE06-D3(BJ), optB88-vdW, rev-vdW-DF2 and ωB97M-V are such single points on r²SCAN+rVV10's structures, and not those methods' own minima or saddles.", "search": "The structures were proposed by the potential PET-MAD (PET-MAD-S 1.6, learned from r²SCAN without spin), with D3(BJ) added. For binding, the whole precursor was dropped on the layer from up to 32 starts, and the lowest were briefly annealed with the layer. A reaction's own start counts as bound too, unless the potential's way in to it has a hump that would hinder it. A lower start behind such a hump is noted, or listed as a reaction if it binds by over 1.8 eV. Each search's energies count from the lowest, in DFT, of a few forms of the layer alone, among them any lower one that it had itself made. These reactions were searched, unless a note says otherwise: up to three sorts with the face itself, at the roomiest places that the layer leaves, and the likeliest of a few sorts of attack on the inhibitor. For each, the precursor was lowered into the layer from up to 32 starts, held with its bonds half made, and annealed. The lowest structures were climbed to saddles, or scanned along those bonds. Where the top was low, the precursor was also drawn back out by stages, to look for a higher point on its way in. DFT then converged the best path's top and its products, but didn't follow the path between them. A saddle has a negative curvature in DFT along the reacting bonds, and may have soft unstable motions besides. Where none was reached, the top is a structure that springs held, without the springs' energy, which can lie above or below the true saddle. Where the way in has a top too, the values are for the one whose free energy at 500 K is estimated to be higher, and each rate takes whichever is higher by its own method and temperature. A second learned potential also annealed some of the best structures, and its structure is used where DFT found that clearly lower. A lower pose or path, or another reaction altogether, may exist.", "states": "All of these are r²SCAN+rVV10's, unless a key names another method. An atom's number is its place in the cell, and a bonded neighbour is any atom within about 1.3 times the sum of the covalent radii, which at a saddle can be a mere contact. Energies count from the surface before the step, with any arriving gas far away. A slab's gap and edges are those of the whole thin slab at its k-points, surface states and underside included, so they aren't the material's own. The dipole is the whole cell's, and is positive where its positive end is on top. The room above a site is the mean distance to the inhibitors' nearest heavy atom from points 1.5, 3 and 4.5 Å above it, each counted up to 6 Å. Positions are those of the precursor and the atoms that hold it, with the vacuum along +z.", "rates": "Rates are by transition-state theory, from each named method's energies on r²SCAN+rVV10's structures, with a value for each temperature. The spread is the range of the methods' logarithms. rev-vdW-DF2 and optB88-vdW are close kin, so their agreement shows little. Gases are ideal, with their translation, rigid rotation, symmetry number and spin. Calculated vibrations are r²SCAN+rVV10's harmonic ones, of the whole molecule and of the surface's light atoms that it engages. A small imaginary one counts as real, and any under 50 cm⁻¹ is raised to that. Estimated vibrations come from a rule of ours, which turns a gas's rigid motions into soft vibrations and is fitted to calculated ones, so their prefactors are only typical ones. On 919 calculated states, most of them outside that fit, it misses the free energy's thermal part by 12% on average (about 13-fold in a rate at 280 °C), and by far more with bulky ligands, so it's shifted to match a like calculated state where there is one. Every site is taken to cover 0.2 nm², to match the calculated one, to ignore its neighbours and to trap each molecule that strikes it while it's empty. Desorption follows from that by detailed balance. “At once” marks a constant over kT/h, about 10¹³ s⁻¹, where this theory fails and no spread is given. A reaction's rate is how fast an unreacted site is converted for good, if that were its only reaction. A product can fall back until its by-product leaves, or until a further step uses it up, which is assumed to take a second. Only the time that a site spends unreacted is counted, so a rate can exceed that step's. The rate includes the wait for a molecule, so it can't exceed the collisions, and methods that all reach that limit may still differ on the barrier. Tunnelling, other conformers and a weakly bound molecule's free gliding are left out, so the spread isn't the whole error. These are single steps on an ideal face, and not rates of growth."}, "known_errors": ["This method's transition states missed our check against measurements: r²SCAN+rVV10 put 18 of 19, mostly of small molecules on silicon and metals, lower against the gas than experiments do, and was off by 0.38 eV on average (76% of their mean size, or 3.7 decades in a rate at 250 °C), and rev-vdW-DF2 by 0.30 eV (59%). A second check judged r²SCAN+rVV10's mean errors by pass marks that we fixed beforehand. Its measurements are mostly of small molecules, and its desorptions mostly of weakly bound ones, near 200 K. The 55 free-energy barriers to desorption from metals were 22% off, mostly too high, which passes, but is no better than guessing one value for all (rev-vdW-DF2 was 30% off, mostly too low, and misses). Without Au and Ag r²SCAN+rVV10's error is 32%, which would miss. The 31 on bare oxides and graphite were 18% off, which passes (rev-vdW-DF2 was 29% off, and misses). The 20 prefactors of desorption were 1.5 decades off, mostly too high, which only just passes, but is no better than guessing one value for all. The 16 free-energy barriers to a first reaction on metals were 26% off, mostly too low, which misses (rev-vdW-DF2 was 26% off, mostly too low, and misses). The 14 free-energy barriers to a layer's decomposition on metals were 51% off, mostly too high, which misses, and is no better than guessing one value for all (rev-vdW-DF2 was 50% off, and misses). The worst was four times too high, in a perfect layer that left its fragments no free site, and 3 more layers gave no value. The 10 chances that a precursor reacts at a collision were 4.2 decades off, too high in 8, which misses, and is no better than guessing one value for all (rev-vdW-DF2 was 4.0 decades off, too high in 8, and misses). About half of those references are our estimates from the dose that saturates a face, whereas the calculation is for its best site. The 12 chances that H₂ or CH₄ reacts at a collision with a metal were 1.6 decades off, too high in 12, which passes (rev-vdW-DF2 was 1.0 decades off, too high in 10, and passes). The 43 full layers' densities were 27% off, which misses. On metals the outcome was right for 42 of 43 molecules that react on heating, and 18 of 27 that leave whole, which misses. Another 5 of its slowest cases hadn't ended. No rate was checked for a precursor of Mo, Ru or Hf, on a native oxide, or for any precursor on a layer.", "The layer is one packing in a small periodic cell, on an ideal slab, and a missing molecule repeats in every cell. A real layer has a range of gaps, and boundaries and dirt, and can spread aside to make room. A co-reactant can also change it, as by hydrolysing a silane's remaining ligands. So these numbers don't say whether a real film grows. No barrier in a layer has been checked against a measurement.", "Forty cases on layers were searched again, from another seed and with twice the effort. In r²SCAN+rVV10, 76 bound states moved by 0.06 eV on average (5% of the binding), and three were lower by 0.2 to 0.9 eV. 126 reactions' tops moved by 0.15 eV (13% of their mean distance from the gas's level): 12 were lower by 0.2 to 1.3 eV, and 14 higher by 0.2 to 1.0. So the fastest rate at 250 °C moved over a hundredfold on 17 of 75 faces. Both searches share their potentials and their rules for sites, and can miss the same path.", "Outside the rates, energies are electronic ones, extrapolated to no smearing, with no zero-point, thermal or entropy terms and no spin–orbit coupling. They hold for this slab and coverage, and the slab's size wasn't varied for this case.", "These are calculated steps on ideal slabs, and no forecast of whether or where a film grows, even where the methods agree. A rule that we built on such steps called 22 of 50 published cases of selective deposition rightly (44%), where always saying “no selectivity” gets 25.", "The Si₃N₄ slab isn't in its lowest form. The values here count from the slab as it was prepared, unless they say otherwise."], "doubts": ["This is one patch of 1.2 nm² of one glass, whose sites differ from each other and from other patches'. Its top has tetrahedra that share an edge, which may be unusually reactive."], "on_the_full_layer": {"the_layer_alone": {"room_above_the_roomiest_site_Å": 2.3, "gap_eV": {"r²SCAN+rVV10": 2.79, "HSE06-D3(BJ)": 3.81}, "band_edges_from_the_vacuum_eV": {"r²SCAN+rVV10": {"highest_filled": -5.1, "lowest_empty": -2.31}, "HSE06-D3(BJ)": {"highest_filled": -5.69, "lowest_empty": -1.87}}, "dipole_e_Å": 0.11}, "binding": {"value": {"quantity": "adsorption energy of the whole precursor, which is negative where it binds", "eV": {"r²SCAN+rVV10": -1.01, "HSE06-D3(BJ)": -1.0, "optB88-vdW": -1.0, "rev-vdW-DF2": -0.84}, "agreement": "The slab's 4 methods with dispersion agree on the sign, and span 0.17 eV, or 17% of r²SCAN+rVV10's value."}, "held_by": "bonding of its Mo to an inhibitor's O", "shortest_distances_Å": {"its Mo to an inhibitor's O": 2.17}, "height_of_its_Mo_above_the_undisturbed_layer's_highest_heavy_atom_Å": 1.1, "bader_charge_of_the_bound_molecule_e": -0.14}, "reactions": [{"sort": "exchange of its Cl with the face's N–H", "equation": "N–H* + MoO₂Cl₂ → N–MoO₂Cl* + HCl"}, {"sort": "an attack at the O that anchors the inhibitor, with a ligand going to the face's Si", "equation": "[C₅H₇O₂]* + MoO₂Cl₂ → Cl* + [C₅H₇O₂]MoO₂Cl", "outcome": "DFT converged a saddle.", "doubts": ["Its way in between the inhibitors wasn't followed all the way from the gas, and may have a higher point.", "Some of these results are doubtful; see the notes after them."], "values": [{"quantity": "energy of the saddle, from the layer and the gas apart", "eV": {"r²SCAN+rVV10": 2.45, "HSE06-D3(BJ)": 2.56, "optB88-vdW": 2.34, "rev-vdW-DF2": 2.5}, "agreement": "The slab's 4 methods with dispersion agree on the sign, and span 0.22 eV, or 9% of r²SCAN+rVV10's value."}, {"quantity": "barrier, from the bound precursor to the saddle", "eV": {"r²SCAN+rVV10": 3.46, "HSE06-D3(BJ)": 3.56, "optB88-vdW": 3.34, "rev-vdW-DF2": 3.35}, "agreement": "The slab's 4 methods with dispersion span 0.22 eV, or 6% of r²SCAN+rVV10's value."}, {"quantity": "reaction energy with all the products on the surface, from the layer and the gas apart", "eV": {"r²SCAN+rVV10": -0.87, "HSE06-D3(BJ)": -0.92, "optB88-vdW": -0.88, "rev-vdW-DF2": -0.75}, "agreement": "The slab's 4 methods with dispersion agree on the sign, and span 0.17 eV, or 20% of r²SCAN+rVV10's value."}, {"quantity": "reaction energy with its last product in the gas, from the layer and the gas apart", "eV": {"r²SCAN+rVV10": -0.03, "HSE06-D3(BJ)": 0.02, "optB88-vdW": 0.17, "rev-vdW-DF2": -0.02}, "agreement": "The slab's 4 methods with dispersion lie on both sides of zero, and span 0.20 eV."}], "states": [{"state": "the reaction's top", "energy_eV": 2.45, "lengths_Å": {"Mo150–O114": 2.38, "Cl153–Si71": 2.37, "Mo150–Cl153": 2.47, "O114–Si71": 2.31}, "height_of_its_Mo_above_the_undisturbed_layer's_highest_heavy_atom_Å": -0.9, "bonded_neighbours_Å": {"Si71": "N70 1.74, N66 1.78, N58 1.80, Cl153 2.37", "O114": "C112 1.33, Mo150 2.38", "Mo150": "O151 1.67, O152 1.69, O114 2.38, Cl154 2.32, Cl153 2.47, C112 2.54", "Cl153": "Si71 2.37, Mo150 2.47"}, "bader_charges_e": {"Si71": 3.06, "O114": -1.22, "Mo150": 2.43, "Cl153": -0.62}, "gap_eV": {"r²SCAN+rVV10": 1.76, "HSE06-D3(BJ)": 2.67}, "dipole_e_Å": -0.46}, {"state": "the products on the surface", "energy_eV": -0.87, "lengths_Å": {"Mo150–O114": 2.05, "Cl153–Si71": 2.07, "Mo150–Cl153": 4.55, "O114–Si71": 5.16}, "height_of_its_Mo_above_the_undisturbed_layer's_highest_heavy_atom_Å": 0.5, "bonded_neighbours_Å": {"Si71": "N66 1.75, N70 1.77, N58 1.79, Cl153 2.07", "O114": "C112 1.28, Mo150 2.05", "Mo150": "O151 1.69, O152 1.69, O114 2.05, O110 2.07, Cl154 2.32", "Cl153": "Si71 2.07"}, "bader_charges_e": {"Si71": 3.13, "O114": -1.19, "Mo150": 2.62, "Cl153": -0.79}, "gap_eV": {"r²SCAN+rVV10": 1.25, "HSE06-D3(BJ)": 2.19}, "dipole_e_Å": 0.26}, {"state": "the surface without what leaves", "energy_eV": -0.03, "lengths_Å": {"Cl153–Si71": 2.07}, "bonded_neighbours_Å": {"Si71": "N66 1.75, N70 1.76, N58 1.79, Cl153 2.07", "Cl153": "Si71 2.07"}, "bader_charges_e": {"Si71": 3.13, "Cl153": -0.8}, "gap_eV": {"r²SCAN+rVV10": 2.85, "HSE06-D3(BJ)": 3.87}, "dipole_e_Å": 0.37}], "positions_Å": {"the reaction's top": "N58 -0.21 1.34 12.35; N66 2.18 2.68 12.53; N70 2.35 -0.05 13.31; Si71 1.31 1.35 13.31; C112 0.47 -0.33 16.06; O114 0.18 0.63 15.20; Mo150 0.51 1.96 17.13; O151 -1.12 2.32 17.14; O152 1.19 3.39 17.74; Cl153 2.10 2.39 15.29; Cl154 1.19 0.91 19.09"}, "notes_on_the_results": {"doubts": ["Its product is a lower form that another search met, perhaps at another place, and no path to that form was searched."]}}], "rates": {"celsius": [250, 400, 550], "gas_pressure_Pa": 10, "log10_collisions_with_a_site_per_second": [4.2, 4.2, 4.1], "the_whole_molecule": {"vibrations": "estimated", "entropy_of_adsorption_J_per_mol_K_at_400_C_and_1_bar": -179, "desorption": {"log10_prefactor_per_second_at_400_C": 17.3, "arrhenius_activation_energy_eV_at_400_C": {"r²SCAN+rVV10": 0.87, "rev-vdW-DF2": 0.7, "optB88-vdW": 0.86, "HSE06-D3(BJ)": 0.86}, "log10_rate_constant_per_second": {"r²SCAN+rVV10": [8.9, 10.8, 12.0], "rev-vdW-DF2": [10.5, 12.1, 13.0], "optB88-vdW": [9.0, 10.9, 12.0], "HSE06-D3(BJ)": [9.0, 10.9, 12.0], "spread": [1.6, 1.3, 1.0]}}, "log10_share_of_sites_taken_if_it_did_not_react": {"r²SCAN+rVV10": [-4.7, -6.6, -7.9], "rev-vdW-DF2": [-6.3, -7.9, -8.9], "optB88-vdW": [-4.8, -6.7, -7.9], "HSE06-D3(BJ)": [-4.8, -6.7, -7.9], "spread": [1.6, 1.3, 1.0]}}, "reactions": [{"equation": "N–H* + MoO₂Cl₂ → N–MoO₂Cl* + HCl"}, {"equation": "[C₅H₇O₂]* + MoO₂Cl₂ → Cl* + [C₅H₇O₂]MoO₂Cl, where the inhibitor's group is in square brackets", "vibrations": "estimated", "over_its_transition_state_from_the_bound_molecule": {"log10_prefactor_per_second_at_400_C": 13.2, "arrhenius_activation_energy_eV_at_400_C": {"r²SCAN+rVV10": 3.52, "rev-vdW-DF2": 3.41, "optB88-vdW": 3.4, "HSE06-D3(BJ)": 3.62}, "log10_rate_constant_per_second": {"r²SCAN+rVV10": [-20.7, -13.1, -8.3], "rev-vdW-DF2": [-19.6, -12.3, -7.6], "optB88-vdW": [-19.5, -12.2, -7.6], "HSE06-D3(BJ)": [-21.6, -13.9, -8.9], "spread": [2.1, 1.7, 1.3]}}, "log10_reverse_rate_constant_per_second": {"r²SCAN+rVV10": [-19.3, -12.1, -7.5], "rev-vdW-DF2": [-18.7, -11.6, -7.0], "optB88-vdW": [-18.3, -11.3, -6.8], "HSE06-D3(BJ)": [-20.8, -13.3, -8.4], "spread": [2.5, 2.0, 1.6]}, "log10_chance_that_a_colliding_molecule_reacts_before_it_leaves": {"r²SCAN+rVV10": [-29.6, -23.9, -20.3], "rev-vdW-DF2": [-30.1, -24.4, -20.6], "optB88-vdW": [-28.5, -23.1, -19.6], "HSE06-D3(BJ)": [-30.6, -24.8, -21.0], "spread": [2.1, 1.7, 1.4]}, "log10_rate_per_site_per_second_if_it_were_the_only_reaction": {"r²SCAN+rVV10": [-25.4, -19.8, -16.2], "rev-vdW-DF2": [-25.9, -20.2, -16.5], "optB88-vdW": [-24.3, -18.9, -15.5], "HSE06-D3(BJ)": [-26.4, -20.6, -16.8], "spread": [2.1, 1.7, 1.3]}}]}}, "on_the_layer_with_one_molecule_missing": {"the_layer_alone": {"room_above_the_roomiest_site_Å": 3.8, "gap_eV": {"r²SCAN+rVV10": 2.86, "HSE06-D3(BJ)": 3.88}, "band_edges_from_the_vacuum_eV": {"r²SCAN+rVV10": {"highest_filled": -5.27, "lowest_empty": -2.4}, "HSE06-D3(BJ)": {"highest_filled": -5.87, "lowest_empty": -1.99}}, "dipole_e_Å": 0.0}, "binding": {"value": {"quantity": "adsorption energy of the whole precursor, which is negative where it binds", "eV": {"r²SCAN+rVV10": -1.02, "HSE06-D3(BJ)": -0.95, "optB88-vdW": -1.06, "rev-vdW-DF2": -0.82, "ωB97M-V": -1.03}, "agreement": "The slab's 5 methods with dispersion agree on the sign, and span 0.24 eV, or 24% of r²SCAN+rVV10's value."}, "held_by": "bonding of its Mo to an inhibitor's O and hydrogen bonding of its O to the face's H", "shortest_distances_Å": {"its O to the face's H": 2.22, "its Mo to an inhibitor's O": 2.17}, "height_of_its_Mo_above_the_undisturbed_layer's_highest_heavy_atom_Å": -0.5, "bader_charge_of_the_bound_molecule_e": -0.16}, "reactions": [{"sort": "exchange of its Cl with the face's N–H", "equation": "N–H* + MoO₂Cl₂ → N–MoO₂Cl* + HCl", "outcome": "DFT converged a saddle, which in the learned potential leads from the whole precursor to the products. On the way in between the inhibitors, the potential found no hump that lay above both its own top of the reaction and a level 1.1 eV under the gas.", "values": [{"quantity": "energy of the saddle, from the layer and the gas apart", "eV": {"r²SCAN+rVV10": 0.13, "HSE06-D3(BJ)": 0.11, "optB88-vdW": 0.12, "rev-vdW-DF2": 0.36, "ωB97M-V": 0.1}, "agreement": "The slab's 5 methods with dispersion agree on the sign, and span 0.26 eV, or 200% of r²SCAN+rVV10's value."}, {"quantity": "barrier, from the bound precursor to the saddle", "eV": {"r²SCAN+rVV10": 1.16, "HSE06-D3(BJ)": 1.06, "optB88-vdW": 1.18, "rev-vdW-DF2": 1.19, "ωB97M-V": 1.13}, "agreement": "The slab's 5 methods with dispersion span 0.13 eV, or 11% of r²SCAN+rVV10's value."}, {"quantity": "reaction energy with all the products on the surface, from the layer and the gas apart", "eV": {"r²SCAN+rVV10": 0.02, "HSE06-D3(BJ)": -0.1, "optB88-vdW": -0.05, "rev-vdW-DF2": 0.2, "ωB97M-V": -0.1}, "agreement": "The slab's 5 methods with dispersion disagree on the sign, and span 0.30 eV."}, {"quantity": "reaction energy with its last product in the gas, from the layer and the gas apart", "eV": {"r²SCAN+rVV10": 0.4, "HSE06-D3(BJ)": 0.26, "optB88-vdW": 0.38, "rev-vdW-DF2": 0.54, "ωB97M-V": 0.22}, "agreement": "The slab's 5 methods with dispersion agree on the sign, and span 0.32 eV, or 80% of r²SCAN+rVV10's value."}], "states": [{"state": "the reaction's top", "energy_eV": 0.13, "lengths_Å": {"Mo139–N94": 2.08, "N94–H95": 1.38, "Mo139–Cl142": 3.74, "H95–Cl142": 1.49}, "height_of_its_Mo_above_the_undisturbed_layer's_highest_heavy_atom_Å": -2.1, "bonded_neighbours_Å": {"N94": "H96 1.02, Si62 1.76, Mo139 2.08", "H95": "Cl142 1.49", "Mo139": "O140 1.68, O141 1.69, N94 2.08, N91 2.31, Cl143 2.29", "Cl142": "H95 1.49"}, "bader_charges_e": {"N94": -1.63, "H95": 0.43, "Mo139": 2.54, "Cl142": -0.6}, "gap_eV": {"r²SCAN+rVV10": 1.59, "HSE06-D3(BJ)": 2.62}, "dipole_e_Å": -0.53}, {"state": "the products on the surface", "energy_eV": 0.02, "lengths_Å": {"Mo139–N94": 1.99, "N94–H95": 3.5, "Mo139–Cl142": 3.8, "H95–Cl142": 1.31}, "height_of_its_Mo_above_the_undisturbed_layer's_highest_heavy_atom_Å": -2.2, "bonded_neighbours_Å": {"N94": "H96 1.02, Si62 1.72, Mo139 1.99", "H95": "Cl142 1.31", "Mo139": "O140 1.69, O141 1.71, N94 1.99, N91 2.33, Cl143 2.30", "Cl142": "H95 1.31"}, "bader_charges_e": {"N94": -1.67, "H95": 0.38, "Mo139": 2.57, "Cl142": -0.41}, "gap_eV": {"r²SCAN+rVV10": 1.53, "HSE06-D3(BJ)": 2.53}, "dipole_e_Å": -0.46}, {"state": "the surface without what leaves", "energy_eV": 0.4, "lengths_Å": {"Mo139–N94": 2.0}, "height_of_its_Mo_above_the_undisturbed_layer's_highest_heavy_atom_Å": -2.1, "bonded_neighbours_Å": {"N94": "H96 1.02, Si62 1.71, Mo139 2.00", "Mo139": "O140 1.69, O141 1.69, N94 2.00, N91 2.35, Cl143 2.30"}, "bader_charges_e": {"N94": -1.7, "Mo139": 2.56}, "gap_eV": {"r²SCAN+rVV10": 1.78, "HSE06-D3(BJ)": 2.8}, "dipole_e_Å": -0.39}], "positions_Å": {"the reaction's top": "Si62 6.47 1.72 12.54; N91 9.01 2.95 14.05; N94 6.21 2.52 14.08; H95 5.97 1.40 14.85; H96 5.26 2.89 14.15; Mo139 7.32 3.57 15.49; O140 7.62 5.18 15.09; O141 8.42 2.99 16.64; Cl142 5.77 0.17 15.67; Cl143 5.44 3.75 16.79"}}, {"sort": "an attack at the O that anchors the inhibitor, with a ligand going to the face's Si", "equation": "[C₅H₇O₂]* + MoO₂Cl₂ → Cl* + [C₅H₇O₂]MoO₂Cl"}], "rates": {"celsius": [250, 400, 550], "gas_pressure_Pa": 10, "log10_collisions_with_a_site_per_second": [4.2, 4.2, 4.1], "the_whole_molecule": {"vibrations": "estimated", "entropy_of_adsorption_J_per_mol_K_at_400_C_and_1_bar": -201, "desorption": {"log10_prefactor_per_second_at_400_C": 18.4, "arrhenius_activation_energy_eV_at_400_C": {"r²SCAN+rVV10": 1.02, "rev-vdW-DF2": 0.82, "optB88-vdW": 1.05, "HSE06-D3(BJ)": 0.94, "ωB97M-V": 1.02}, "log10_rate_constant_per_second": {"r²SCAN+rVV10": [8.6, 10.8, 12.2], "rev-vdW-DF2": [10.5, 12.3, "at once"], "optB88-vdW": [8.3, 10.6, 12.0], "HSE06-D3(BJ)": [9.3, 11.4, 12.6], "ωB97M-V": [8.6, 10.8, 12.2], "spread": [2.2, 1.7, null]}}, "log10_share_of_sites_taken_if_it_did_not_react": {"r²SCAN+rVV10": [-4.4, -6.7, -8.1], "rev-vdW-DF2": [-6.3, -8.2, -9.3], "optB88-vdW": [-4.1, -6.4, -7.9], "HSE06-D3(BJ)": [-5.1, -7.2, -8.5], "ωB97M-V": [-4.4, -6.6, -8.1], "spread": [2.2, 1.8, 1.4]}}, "reactions": [{"equation": "N–H* + MoO₂Cl₂ → N–MoO₂Cl* + HCl", "vibrations": "calculated and estimated", "over_its_transition_state_from_the_bound_molecule": {"log10_prefactor_per_second_at_400_C": 13.2, "arrhenius_activation_energy_eV_at_400_C": {"r²SCAN+rVV10": 1.16, "rev-vdW-DF2": 1.19, "optB88-vdW": 1.18, "HSE06-D3(BJ)": 1.07, "ωB97M-V": 1.13}, "log10_rate_constant_per_second": {"r²SCAN+rVV10": [2.0, 4.5, 6.1], "rev-vdW-DF2": [1.8, 4.3, 5.9], "optB88-vdW": [1.8, 4.4, 6.0], "HSE06-D3(BJ)": [2.9, 5.2, 6.7], "ωB97M-V": [2.4, 4.8, 6.3], "spread": [1.1, 0.9, 0.8]}}, "log10_reverse_rate_constant_per_second": {"r²SCAN+rVV10": [11.6, 12.0, 12.2], "rev-vdW-DF2": [11.2, 11.6, 11.9], "optB88-vdW": [11.2, 11.6, 11.9], "HSE06-D3(BJ)": [10.7, 11.2, 11.6], "ωB97M-V": [10.9, 11.4, 11.7], "spread": [0.9, 0.8, 0.6]}, "desorption_of_its_by_product": {"log10_rate_constant_per_second": {"r²SCAN+rVV10": [12.7, "at once", "at once"], "rev-vdW-DF2": ["at once", "at once", "at once"], "optB88-vdW": [12.3, "at once", "at once"], "HSE06-D3(BJ)": [12.9, "at once", "at once"], "ωB97M-V": ["at once", "at once", "at once"]}}, "log10_chance_that_a_colliding_molecule_reacts_before_it_leaves": {"r²SCAN+rVV10": [-6.6, -6.3, -6.1], "rev-vdW-DF2": [-8.8, -8.0, -7.5], "optB88-vdW": [-6.5, -6.2, -6.0], "HSE06-D3(BJ)": [-6.4, -6.2, -6.0], "ωB97M-V": [-6.2, -6.0, -5.9], "spread": [2.6, 2.0, 1.6]}, "log10_rate_per_site_per_second_if_it_were_the_only_reaction": {"r²SCAN+rVV10": [-2.4, -2.2, -2.0], "rev-vdW-DF2": [-4.6, -3.9, -3.4], "optB88-vdW": [-2.3, -2.1, -1.9], "HSE06-D3(BJ)": [-2.2, -2.0, -1.8], "ωB97M-V": [-2.0, -1.9, -1.7], "spread": [2.6, 2.0, 1.7]}}, {"equation": "[C₅H₇O₂]* + MoO₂Cl₂ → Cl* + [C₅H₇O₂]MoO₂Cl, where the inhibitor's group is in square brackets", "vibrations": "estimated", "over_its_transition_state_from_the_bound_molecule": {"log10_prefactor_per_second_at_400_C": 13.2, "log10_rate_constant_per_second": {"r²SCAN+rVV10": [-11.7, -6.2, -2.6], "rev-vdW-DF2": [-10.1, -4.9, -1.6], "optB88-vdW": [-10.4, -5.1, -1.8], "HSE06-D3(BJ)": [-11.4, -5.9, -2.4], "ωB97M-V": [-11.0, -5.6, -2.2], "spread": [1.6, 1.3, 1.0]}}, "log10_rate_per_site_per_second_if_it_were_the_only_reaction": {"r²SCAN+rVV10": [-16.1, -12.9, -10.7], "rev-vdW-DF2": [-16.4, -13.1, -10.9], "optB88-vdW": [-14.4, -11.5, -9.6], "HSE06-D3(BJ)": [-16.5, -13.1, -10.9], "ωB97M-V": [-15.3, -12.2, -10.2], "spread": [2.1, 1.6, 1.3]}}]}}, "run_times": ["annealing of the layer with the learned potential PET-MAD and D3(BJ), 2 runs (138 to 149 atoms): 452 to 806 s each on 16 vCPUs (AMD EPYC).", "search for the precursor's poses on the layer with the learned potential PET-MAD and D3(BJ), 2 runs (143 to 154 atoms): 1,029 to 1,382 s each on 16 vCPUs (AMD EPYC).", "search for the precursor's reaction in the layer with the learned potential PET-MAD and D3(BJ), 4 runs (143 to 154 atoms): 1,660 to 3,478 s each on 16 vCPUs (AMD EPYC, Intel Xeon).", "r²SCAN+rVV10 relaxation of a molecule in the DFT code, with the learned potential PET-MAD choosing the steps, 2 runs (2 to 5 atoms): 15 to 22 s each on 8 vCPUs (AMD EPYC).", "r²SCAN+rVV10 single point of a molecule in the DFT code, with a search for lower electronic states, 2 runs (2 to 5 atoms): 16 to 33 s each on 8 vCPUs (AMD EPYC).", "r²SCAN+rVV10 relaxation, with the learned potential PET-MAD choosing the steps, 20 runs (125 to 154 atoms): 25 to 153 s each on 16 vCPUs (AMD EPYC, Intel Xeon).", "anneals by molecular dynamics, and relaxations with a learned potential, and not DFT, 5 runs (143 to 154 atoms): 149 to 195 s each on one shared H100.", "r²SCAN+rVV10 single point, with a search for lower electronic states, 16 runs (125 to 154 atoms): 64 to 226 s each on 16 vCPUs (AMD EPYC, Intel Xeon).", "r²SCAN+rVV10 held relaxation, with the learned potential PET-MAD choosing the steps (154 atoms): 82 s on 16 vCPUs (AMD EPYC).", "r²SCAN+rVV10 search for a saddle in the DFT code, with the learned potential PET-MAD choosing the steps, 5 runs (143 to 154 atoms): 78 to 134 s each on 16 vCPUs (AMD EPYC, Intel Xeon).", "search for a free molecule's chelates with the learned potential PET-MAD and D3(BJ), 2 runs (18 atoms): 53 to 61 s each on 8 vCPUs (AMD EPYC).", "r²SCAN+rVV10 relaxation of a molecule in the DFT code, with the learned potential PET-MAD choosing the steps, 4 runs (18 atoms): 53 to 97 s each on 16 vCPUs (AMD EPYC).", "r²SCAN+rVV10 single point of a molecule in the DFT code, with a search for lower electronic states, 4 runs (18 atoms): 70 to 81 s each on 16 vCPUs (AMD EPYC).", "rev-vdW-DF2 single point, with a search for lower electronic states, 4 runs (138 to 154 atoms): 54 to 143 s each on 16 vCPUs (AMD EPYC, Intel Xeon).", "optB88-vdW single point, with a search for lower electronic states, 4 runs (138 to 154 atoms): 45 to 169 s each on 16 vCPUs (AMD EPYC, Intel Xeon).", "HSE06-D3(BJ) single point, with a search for lower electronic states, 2 runs (138 to 149 atoms): 17 to 19 s each on one H200.", "rev-vdW-DF2 single point of a molecule in the DFT code, with a search for lower electronic states, 2 runs (2 to 5 atoms): 15 to 16 s each on 8 vCPUs (AMD EPYC).", "optB88-vdW single point of a molecule in the DFT code, with a search for lower electronic states, 2 runs (2 to 5 atoms): 11 to 15 s each on 8 vCPUs (AMD EPYC).", "HSE06-D3(BJ) single point of a molecule in the DFT code, with a search for lower electronic states, 2 runs (2 to 5 atoms): 14 to 23 s each on 8 vCPUs (AMD EPYC).", "rev-vdW-DF2 single point of a molecule in the DFT code, with a search for lower electronic states, 2 runs (18 atoms): 29 to 35 s each on 16 vCPUs (AMD EPYC).", "optB88-vdW single point of a molecule in the DFT code, with a search for lower electronic states, 2 runs (18 atoms): 38 to 39 s each on 16 vCPUs (AMD EPYC).", "HSE06-D3(BJ) single point of a molecule in the DFT code, with a search for lower electronic states, 2 runs (18 atoms): 10 to 14 s each on one H200.", "rev-vdW-DF2 single points on 5 structures in the DFT code, with a search for lower electronic states (154 atoms): 296 s on 16 vCPUs (AMD EPYC).", "optB88-vdW single points on 5 structures in the DFT code, with a search for lower electronic states (154 atoms): 595 s on 16 vCPUs (AMD EPYC).", "HSE06-D3(BJ) single points on 5 structures in the DFT code, with a search for lower electronic states (154 atoms): 65 s on one H200.", "ωB97M-V single point, with a search for lower electronic states (138 atoms): 31 s on one H200.", "ωB97M-V single point of a molecule in the DFT code, with a search for lower electronic states, 2 runs (2 to 5 atoms): 35 to 38 s each on 8 vCPUs (AMD EPYC).", "ωB97M-V single point of a molecule in the DFT code, with a search for lower electronic states (18 atoms): 20 s on one H200.", "rev-vdW-DF2 single points on 7 structures in the DFT code, with a search for lower electronic states (143 atoms): 365 s on 16 vCPUs (Intel Xeon).", "optB88-vdW single points on 7 structures in the DFT code, with a search for lower electronic states (143 atoms): 301 s on 16 vCPUs (AMD EPYC).", "HSE06-D3(BJ) single points on 7 structures in the DFT code, with a search for lower electronic states (143 atoms): 85 s on one H200.", "ωB97M-V single points on 7 structures in the DFT code, with a search for lower electronic states (143 atoms): 214 s on one H200.", "r²SCAN+rVV10 force constants by finite differences in the DFT code, 2 runs (138 to 143 atoms): 453 to 725 s each on 16 vCPUs (AMD EPYC).", "r²SCAN+rVV10 force constants by finite differences in the DFT code (5 atoms): 143 s on 8 vCPUs (AMD EPYC).", "HSE06-D3(BJ) single point, with a search for lower electronic states, 2 runs (143 to 154 atoms): 250 to 280 s each on 16 vCPUs (Intel Xeon).", "ωB97M-V single point, with a search for lower electronic states, 2 runs (143 to 154 atoms): 852 to 1,532 s each on 16 vCPUs (Intel Xeon)."]}